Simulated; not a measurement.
{"formula": "Co3Ir", "space_group": "Pmm2", "property": "magnetocrystalline anisotropy and orbital moments", "method": {"name": "r²SCAN with spin–orbit coupling, in the projected form, by second variation, summed by tetrahedra", "program": "dft", "known_error": "On 20 ferromagnetic metals in our tests, given their measured structures and orders, it had the measured easy direction for 16 and the anisotropy constant within a factor of two for 10, but another order can reverse its sign. r²SCAN has no unique form for spins that can tilt. On 60 random magnets with small cells, in the DFT code but with smearing, older PAW data and coarser k-meshes, the spin–orbit part in its multicollinear form, which we trust less, differed from the projected form's by a median of 21%, and had the other sign for 6. In the projected form, second variation came within 10% of self-consistent runs for 56 of the 58 of those that had both."}, "notes": ["The anisotropy field is 2K/M, the magnetic hardness is √(K/μ₀M²), and the bound on the energy product is for a coercivity as large as that field.", "With so heavy an element, second variation can be a third off a self-consistent result.", "The anisotropy is for 0 K, and includes the dipolar energy. We haven't tested the orbital moments against measurements.", "An element's sites are numbered as they come in the structure.", "The remaining notes are on the crystal's structure and ground state.", "r²SCAN puts the magnetic metals Cr, Fe and Co too low in energy beside many of their compounds, so one that has been made can seem unstable, most of all where that element is among its competing phases.", "r²SCAN can give a metal moments that are too large, or that the real one lacks, and can choose the wrong order."], "caution": "The crystal's structure or ground state is in some doubt; see the notes after the results.", "values": {"anisotropy_constant_MJ_per_m3": 1.86, "anisotropy_energy_meV_per_magnetic_atom": 0.18, "easy_axis": "b", "hard_axis": "a", "direction_is_clear_of_the_k_point_error": true, "anisotropy_field_T": 3.1, "magnetic_hardness_parameter": 1.01, "bound_on_the_energy_product_kJ_per_m3": 455, "spin_magnetisation_T": 1.51, "orbital_moments_μB": {"spins along b": {"Co1": 0.113, "Co2": 0.097, "Co3": 0.102, "Ir": 0.048}, "spins along c": {"Co1": 0.102, "Co2": 0.101, "Co3": 0.103, "Ir": 0.062}}}, "structure": {"cell": {"a": 2.62, "b": 4.111, "c": 4.383}, "sites": [["Co", "1a", 0, 0, 0], ["Co", "1b", 0, 0.5, 0.3378], ["Co", "1c", 0.5, 0, 0.4806], ["Ir", "1d", 0.5, 0.5, 0.837]], "relaxed_in": "r²SCAN", "starting_structure": "a calculated one from the Alexandria database"}, "ground_state": {"method": "r²SCAN", "program": "dft", "energy_above_hull_meV_per_atom": 31, "magnetic_order": "ferromagnetic"}, "notes_on_the_results": {"notes": ["Spin–orbit coupling is added to the collinear state by second variation. In r²SCAN the spin moments within atomic spheres are Co1 1.98, Co2 1.89, Co3 2.05, Ir 0.62 μB. The magnetic atoms are taken to be those of Co1, Co2 and Co3.", "The easiest direction is b. Spins along c cost 0.183 meV per magnetic atom more, and along a, the hardest, 0.489. The barrier between the first two is K = 1.86 MJ/m³, to within about 0.23 from the k-points and how they are summed.", "In meV per magnetic atom, the energy along c less that along b is made of +0.217 from spin–orbit coupling in second variation with smearing, −0.035 from removing the smearing and +0.001 from the dipolar fields between the atoms (without a sample's shape). Half the change in each element's spin–orbit energy is Co −0.189, Ir +0.388. That splits what two elements cause together equally between them, and would add up to the first part if second order were exact.", "Orbital moments are means over a site's atoms, projected on orthogonalised (Löwdin) atomic orbitals, in second variation, and positive where parallel to the atom's spin.", "The dipolar part is summed over the spin density of the run without spin–orbit coupling. It leaves out each atom's field on itself, taking an atom to be all the points that lie nearest to it.", "In its projected form, r²SCAN sees the spin density only along the direction that is being tested, so a tilt of the spins away from that direction has no exchange field.", "The finest k-mesh has 23,328 points. The directions' energies are summed on it by tetrahedra, which have no smearing but converge more slowly with the k-mesh. The density, the spin and orbital moments and the elements' shares have a Gaussian smearing of 0.1 eV. The PAW data and the cutoff, of 627 eV, are the defaults of the DFT code.", "The remaining notes are on the crystal's structure and ground state.", "Another structure of this formula, one built by analogy with a form of Mn₃Ir, in space group P6_3/mmc, lies 15 meV per atom below the crystal."]}, "run_times": {"this_property": ["r²SCAN single point (4 atoms, 864 k-points, spin-polarised): 30 s on 4 vCPUs (Intel Xeon).", "NumPy and SciPy, dipolar sum over the spin density: 2 s on 4 vCPUs (Intel Xeon).", "r²SCAN single point with force-theorem magnetic anisotropy, continued from the converged state, 2 runs (4 atoms, 864 k-points, spin-polarised): 3.6 min (6,912-point k-mesh for the non-self-consistent bands) and 9.7 min (23,328-point k-mesh for the non-self-consistent bands) on 4 vCPUs (Intel Xeon).", "Together these used 56 vCPU-minutes."]}}